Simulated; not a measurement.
{"formula": "Hg2WO4", "space_group": "C2/c", "property": "relaxed structure and formation energy", "method": {"name": "r²SCAN", "program": "our DFT code", "known_error": "On layered and molecular crystals in our tests, it missed measured formation enthalpies by 0.09 eV per atom on average, and without dispersion forces made volumes 4% too large. Its competing phases and elements may have used one too. Put on one zero, their energies agreed within 0.13 meV per atom in nine of ten, but about one magnetic run in fifty ended in another state."}, "notes": ["A learned potential took the relaxation's first steps, and DFT finished it. No distortion of lower symmetry was looked for, except any that an order of spins or orbitals brings, so the crystal may be unstable against one.", "The values with spin–orbit coupling rest on a further run, with no atom moved. All the others leave it out. In our tests on six compounds, our DFT code and VASP differed by 0.01 eV per atom on average in the coupling's effect on the formation energy.", "The hull is built from a list of measured and predicted phases of these elements, in the same method. Most of those were relaxed by a learned potential and then loosely by DFT, which in a few left the potential's cell as it was.", "In our tests the cohesive energies of 22 transition metals missed by 0.4 eV per atom on average, and a compound carries its elements' errors in proportion.", "A label such as O1 counts that element's sites, in the structure's order.", "The formation energy is relative to solid Hg, bcc W and O₂ molecules.", "The gap in r²SCAN is typically 20 to 30% too narrow, by our tests."], "values": {"formation_energy_eV_per_atom": -1.495, "energy_above_hull_meV_per_atom": 0, "cohesive_energy_eV_per_atom": 4.39, "band_gap_eV": 2.18, "gap_is_direct": false, "least_direct_gap_eV": 2.33, "density_g_per_cm3": 9.39, "volume_Å3_per_atom": 16.39, "magnetic_order": "none", "formation_energy_with_spin_orbit_eV_per_atom": -1.483, "band_gap_with_spin_orbit_eV": 2.17, "least_direct_gap_with_spin_orbit_eV": 2.3, "dimensions_of_bonding": 2, "is_polar": false, "nearest_neighbours_Å": {"W–O": 1.76, "Hg–O": 2.18}, "neighbours": {"Hg": "3 O (1 at 2.18, 1 at 2.54 and 1 at 2.59 Å) and 1 Hg at 2.56 Å [HgO₃, with angles of 83, 87 and 96°; 1 more O at 2.98 Å]", "W": "6 O (2 at 1.76, 2 at 1.91 and 2 at 2.24 Å) [WO₆ octahedron, uneven bonds, angles 72 to 102°]", "O1": "2 W at 1.91 and 2.24 Å and 1 Hg at 2.18 Å", "O2": "1 W at 1.76 Å and 2 Hg at 2.54 and 2.59 Å"}, "shortest_distances_of_other_pairs_Å": {"W–W": 3.37, "Hg–W": 3.76}, "lowest_mixture_of_other_formulas": [{"formula": "Hg2W2O7", "space_group": "P2/c", "share_of_atoms": 0.786, "formation_energy_eV_per_atom": -1.792, "structure_is_from": "the Materials Project"}, {"formula": "HgO", "space_group": "Pnma", "share_of_atoms": 0.143, "formation_energy_eV_per_atom": -0.403, "structure_is_from": "the Materials Project"}, {"formula": "Hg", "share_of_atoms": 0.071}], "energy_above_that_mixture_meV_per_atom": -29}, "measured": ["Measured on Hg2WO4 (phase not stated): formation enthalpy -958 kJ/mol (298 K)."], "structure": {"cell": {"a": 8.793, "b": 11.67, "c": 4.934, "beta": 114.98}, "sites": [["Hg", "8f", 0.1416, 0.1109, 0.4785], ["W", "4e", 0, 0.5981, 0.25], ["O", "8f", 0.1328, 0.4514, 0.1496], ["O", "8f", 0.1426, 0.3075, 0.7018]], "relaxed_in": "r²SCAN", "before_relaxation": {"source": "a calculated one from the Materials Project", "space_group": "C2/c", "cell": {"a": 8.788, "b": 11.622, "c": 4.948, "beta": 114.51}, "sites": [["Hg", "8f", 0.1408, 0.111, 0.4794], ["W", "4e", 0, 0.5978, 0.25], ["O", "8f", 0.1323, 0.4513, 0.1495], ["O", "8f", 0.1439, 0.3066, 0.7022]]}}, "notes_on_the_results": {"notes": ["Through its 3 O, Hg shares an edge with 1 Hg, and corners with 4 W. Through its 6 O, W shares edges with 2 W, and corners with 8 Hg.", "The strongest bonds, judged by their lengths, form layers, and the shortest contact between those is Hg–O at 2.54 Å.", "An estimate puts this formula's other structure higher. It rests on a stored DFT result in our DFT code's r²SCAN+rVV10, shifted by a fit to the scale of our DFT code's r²SCAN. Only the shift depends on a structure that a learned potential relaxed. The nearest is in space group P2_1/c, and is estimated to lie about 50 meV per atom higher.", "The relaxed crystal is itself among the listed phases, one from the Materials Project, and the Materials Project or the COD lists a sample in its space group.", "No moments survive from a start with parallel spins.", "The band gap is indirect, from a point near k = (0.39, 0, −0.29) to a point near k = (0.88, 0, −0.51). The least direct gap lies at a point near k = (0.48, 0, −0.34). Here k is in the reciprocal axes of the conventional cell."]}, "run_times": {"relaxation_and_ground_state": ["Our DFT code, r²SCAN single point, 2 runs (14 atoms): 10 s (36 k-points) and 15 s (45 k-points, spin-polarised) on 4 vCPUs (AMD EPYC).", "Our DFT code, r²SCAN relaxation, 2 runs (14 atoms): 11 s (45 k-points, 10 steps) and 28 s (200 k-points, 2 steps) on 16 vCPUs.", "Our DFT code, r²SCAN single point with band energies, 2 runs (14 atoms, 45 k-points): 9 s (bands at 95 k-points) and 10 s (bands at 69 k-points) on 16 vCPUs (AMD EPYC).", "Our DFT code, r²SCAN single point with band energies, 3 runs (14 atoms, 45 k-points): from 13 s (bands at 15 k-points) to 19 s (bands at 48 k-points) on 4 vCPUs (AMD EPYC), summing to 48 s.", "Our DFT code, r²SCAN+SOC single point with band energies (14 atoms, 36 k-points, bands at 15 k-points): 10 s on 16 vCPUs (AMD EPYC).", "Together these used 23 vCPU-minutes."]}}